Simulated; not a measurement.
{"formula": "K3SmGa3B12S12I", "space_group": "P6_322", "property": "relaxed structure and ground state", "method": {"name": "revPBE+D3", "program": "our DFT code", "in_general": "The crystal is relaxed with density functional theory in our DFT code, a plane-wave PAW code, using revPBE+D3, with spin. That is revPBE, a GGA functional, with the D3(BJ) correction for dispersion forces. DFT starts from a learned potential's guess (PET-MAD or PET-OMat) where that lies near the starting structure, and from the starting structure too where the guess goes far. A few collinear magnetic orders are tried wherever a moment survives, and the relaxation keeps the starting symmetry unless such an order lowers it. All this is at 0 K, for perfectly ordered crystals, without zero-point energy, spin–orbit coupling or a Hubbard U.", "caveats": ["Sm's empty 4f level may really lie below the conduction band, and narrow the gap.", "Holding 4f in the core can leave false steps in formation energy against La and Lu, which keep it in the valence. We haven't measured them in revPBE+D3. A frozen 4f shell overstates the lanthanides' contraction. In our r²SCAN tests against measured cells, insulators' volumes were typically 2% too large with Pr or Nd and 1 to 2% too small with Dy to Tm, against 0.5% too large with Y, La or Lu.", "Spin–orbit coupling, which is left out, may narrow this gap. In our tests on 207 iodides, pooled over methods from PBE and r²SCAN to hybrids and G₀W₀, it took 0.2 eV off the gap in the median, and up to 0.5.", "Our PAW files hold the 4f electrons of Sm in the core, as those of a trivalent ion, so its 4f moments and levels are left out unless a method treats that shell by name."]}, "notes": ["Sm is calculated as trivalent, with its 4f electrons held in the core, so their moment and levels are left out. Its PAW file is pslibrary's, regenerated by Quantum ESPRESSO 7.5's atomic code with an added f projector that was set by agreement with VASP."], "structure": {"cell": {"a": 12.712, "c": 9.262}, "sites": [["K", "6g", 0.7845, 0, 0], ["Sm", "2c", "1/3", "2/3", 0.25], ["Ga", "6g", 0.4586, 0, 0], ["B", "12i", 0.2026, 0.5346, 0.784], ["B", "12i", 0.2519, 0.5874, 0.6061], ["S", "12i", 0.0639, 0.3874, 0.8185], ["S", "12i", 0.1585, 0.5031, 0.4458], ["I", "2b", 0, 0, 0.25]], "relaxed_in": "revPBE+D3", "starting_structure": "a measured one from the Crystallography Open Database", "before_relaxation": {"space_group": "P6_322", "cell": {"a": 12.921, "c": 9.318}, "sites": [["K", "6g", 0.7851, 0, 0], ["Sm", "2c", "1/3", "2/3", 0.25], ["Ga", "6g", 0.4618, 0, 0], ["B", "12i", 0.2034, 0.5358, 0.7832], ["B", "12i", 0.2504, 0.5879, 0.6062], ["S", "12i", 0.0645, 0.393, 0.8205], ["S", "12i", 0.1592, 0.5067, 0.4459], ["I", "2b", 0, 0, 0.25]]}}, "values": {"volume_Å3_per_atom": 20.25, "density_g_per_cm3": 2.87, "formation_energy_eV_per_atom": -0.85, "band_gap_eV": 2.53, "least_direct_gap_eV": 2.53, "magnetic_order_without_4f_moments": "none"}, "measured": ["Measured at an unlisted temperature: a = 12.921 Å and c = 9.318 Å (Guo et al., Chemical Communications, 2009; COD 7104623). The relaxed volume is 3.8% smaller. In the measured cell, the relaxed fractional coordinates put every atom within 0.08 Å of its measured place."], "notes_on_the_results": {"notes": ["Relaxed K₃SmGa₃B₁₂S₁₂I: space group P6_322, 64 atoms in the primitive cell, 20.25 Å³ per atom, 2.87 g/cm³", "Neighbours: K has 6 S (2 at 3.21, 2 at 3.52 and 2 at 3.94 Å) and 2 I at 3.59 Å [2 more S at 4.71 Å]. Sm has 6 S at 2.82 Å [SmS₆ octahedron, angles 83 to 100°]. Ga has 4 S (2 at 2.24 and 2 at 2.35 Å) [GaS₄ tetrahedron, angles 101 to 116°]. B1 and B2 have 5 B at 1.76 to 1.81 Å and 1 S at 1.85 to 1.87 Å. S1 has 1 B at 1.85 Å, 1 Ga at 2.24 Å (B–S–Ga 94°) and 2 K at 3.52 and 3.94 Å. S2 has 1 B at 1.87 Å, 1 Ga at 2.35 Å (B–S–Ga 94°), 1 Sm at 2.82 Å and 1 K at 3.21 Å. I has 6 K at 3.59 Å. The shortest K–B distance is 4.29 Å.", "Formation energy: −0.850 eV per atom, from bcc K (space group Im-3m), rhombohedral Sm (space group R-3m), α-Ga (space group Cmce), α-rhombohedral B (space group R-3m), orthorhombic S₈ (space group Fddd) and solid I₂ (space group Cmce).", "Holding 4f in the core can leave false steps in formation energy against La and Lu, which keep it in the valence. We haven't measured them in revPBE+D3. A frozen 4f shell overstates the lanthanides' contraction. In our r²SCAN tests against measured cells, insulators' volumes were typically 2% too large with Pr or Nd and 1 to 2% too small with Dy to Tm, against 0.5% too large with Y, La or Lu. Sm's empty 4f level may really lie below the conduction band, and narrow the gap.", "Magnetism: no moments survive from a start with parallel spins. Sm's 4f moment is left out, since its 4f electrons are held in the core.", "Band gap (revPBE+D3): 2.53 eV, direct, at Γ. Spin–orbit coupling, which is left out, may narrow this gap. In our tests on 207 iodides, pooled over methods from PBE and r²SCAN to hybrids and G₀W₀, it took 0.2 eV off the gap in the median, and up to 0.5."]}, "run_times": {"this_calculation": ["The learned potential PET-OMat, first guess at the structure, which DFT may not use (64 atoms): 14 s on 4 vCPUs (Intel Xeon).", "Our DFT code, revPBE+D3 single point, 2 runs (64 atoms): 57 s (36 k-points) and 82 s (12 k-points, spin-polarised) on 16 vCPUs (Intel Xeon).", "Our DFT code, revPBE+D3 relaxation (64 atoms, 12 k-points, 5 steps): 2.8 min on 16 vCPUs (Intel Xeon).", "Our DFT code, revPBE+D3 single point with band energies, 2 runs (64 atoms, 12 k-points): 21 s (bands at 3 k-points) and 3.2 min (bands at 28 k-points) on 16 vCPUs.", "s-dftd3, D3 dispersion energies at several volumes (64 atoms): 2 s on 4 vCPUs (Intel Xeon).", "Together these used 2.3 vCPU-hours."]}}